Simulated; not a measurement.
{"step": "CH2C(C)CC(CH)CH2* + O* → CH2C(C)CC(CH)CH* + OH*", "face": "Ru(10-15)", "about": "Part of a network of reactions for the thermal atomic layer deposition of Ru on itself. The slab was cut from the crystal at rev-vdW-DF2's lattice (a = 2.711, c = 4.276 Å), and is 7.2 Å thick, with its lowest 50% of atoms held. It has narrow (0001) terraces, between steps of both close-packed sorts. In rev-vdW-DF2's tests of this slab with Cl, CO and an adatom, a finer k-mesh than the energies' moved an energy of adsorption by up to 0.01 eV (0.6%), a wider cell (where the site was the same) by 0.01 eV (0.6%), and more held layers by 0.13 eV (7.0%), where the percentages are of those energies' mean size.", "method": "Plane-wave PAW DFT in our DFT code. rev-vdW-DF2 made the structures and vibrations, from starts that learned potentials proposed, and r²SCAN+rVV10, optB88-vdW and RPBE are single points on those structures. optB88-vdW is close kin to rev-vdW-DF2, so their agreement shows little, and RPBE has no dispersion, so it binds large fragments too weakly. A star marks what is adsorbed. Each fragment is alone in its cell on a clean face, where a film that grows is crowded and rough. Energies are electronic, with no zero-point energy unless they say so. The slab is Ru80, with its lowest 40 atoms held, in a cell of 1.35 nm² by 22.5 Å, with a dipole correction. Its k-mesh is 2×2 shifted for structures and 3×3 for energies, which are extrapolated from a Gaussian smearing of 0.2 eV. Each energy had a search for lower electronic states. rev-vdW-DF2's also tested for a magnet, and the other methods have spin only where it found one. Wavenumbers are with the slab held still, so by the reduced mass the stretch of a bond to one of its atoms is too low, by up to about half where that atom is much the lighter. Reactants and products are each at their lowest found, and apart, from runs that aren't among those timed here. Atoms count as bonded within 1.22 times the sum of their covalent radii plus 0.1 Å, and hollows of different stacking aren't told apart.", "search": "The learned potential PET-MAD began 18 scans and 40 guesses with the bonds half made, and refined the lowest, which it also tried at 24 other places. Another learned potential climbed from 32 copies of the lowest tops. DFT tried 3 of the lowest paths, and a lower one may exist. Moves between sites and conformers are taken to be faster than the step. One calculator jumped between all these structures, which is the likely cause of any warning on its trajectory's energy.", "known_errors": ["Against 15 barriers of small molecules on Ru, Rh, Ir and NiAl, derived from measurements (three are those of functionals that match molecular beams, one of them RPBE), the mean absolute error was 0.41 eV (46% of the mean size) in rev-vdW-DF2, 0.50 (55%) in r²SCAN+rVV10, 0.35 (39%) in optB88-vdW and 0.16 (18%) in RPBE. On average rev-vdW-DF2 put the 7 from the gas 0.56 eV (77%) too low, the 5 splittings on the surface 0.29 eV (31%) too low and the 3 recombinations 0.28 eV (22%) too high. In rev-vdW-DF2, 29 differences between them of over 0.2 eV (0.87 on average) were 58% off, and 86% had the right sign. So rev-vdW-DF2 missed our pass mark (0.2 eV and 25%, with differences under 50% off and 85% right in sign). RPBE met it. Trends between faces are barely tested. No measured case had a halogen, a precursor or a large ligand, or was on Mo or a silicide.", "A random 162 steps were searched again on PET-MAD alone, about three times as hard and from another seed. In rev-vdW-DF2 its top was over 0.1 eV lower (about 14% of a typical barrier) in 24, and that much higher in 11. Only 10 of the lower ones were converged saddles that lead to the products, and those were at most 0.5 eV lower.", "As a test of the program alone, VASP made r²SCAN+rVV10 single points on the same structures for 1099 steps of smaller fragments without spin. Its barriers differed from our DFT code's by a mean 0.004 eV (0.6% of their mean size), and by at most 0.03."], "outcome": "The top is a saddle that was converged on DFT's forces, with a negative curvature along its mode. DFT relaxations from its two sides gave the structures before and after it. Those could stop at 0.05 eV/Å, so either may be a shelf and no true minimum.", "top_above_the_reactants_eV": {"rev-vdW-DF2": 1.78, "r²SCAN+rVV10": 1.89, "optB88-vdW": 1.84, "RPBE": 1.88, "range": "0.11 eV, 6% of their mean size (0.11 eV without RPBE)"}, "reaction_energy_eV": {"rev-vdW-DF2": 0.83, "r²SCAN+rVV10": 0.92, "optB88-vdW": 0.9, "RPBE": 0.83, "range": "0.09 eV, 10% of their mean size (0.09 eV without RPBE)", "signs": "agree"}, "rates": {"about": "By transition-state theory, at kT/h over the highest in free energy of the top and the two sides, with no tunnelling, diffusion or count of equivalent paths. Where two fragments meet, a constant is per site, and is to be multiplied by both coverages. The adsorbate's atoms vibrate harmonically on a rigid slab, with imaginary modes and those under 50 cm⁻¹ raised to that, which understates the entropy of what is loosely bound.", "°C": [200, 300, 400], "forward": {"rev-vdW-DF2_zero_point_change_to_the_top_eV": -0.17, "rev-vdW-DF2_prefactor_over_the_top_at_300_°C_per_s": "6.7e+12", "log10_rate_constant_per_s": {"rev-vdW-DF2": [-4.4, -1.4, 0.8], "r²SCAN+rVV10": [-5.5, -2.3, 0.0], "optB88-vdW": [-5.1, -1.9, 0.3], "RPBE": [-5.5, -2.2, 0.1], "range": [1.1, 0.9, 0.8], "range_without_RPBE": [1.1, 0.9, 0.8]}}, "backward": {"rev-vdW-DF2_zero_point_change_to_the_top_eV": -0.1, "rev-vdW-DF2_prefactor_over_the_top_at_300_°C_per_s": "3.0e+12", "log10_rate_constant_per_s": {"rev-vdW-DF2": [3.3, 4.9, 6.1], "r²SCAN+rVV10": [3.2, 4.8, 5.9], "optB88-vdW": [3.5, 5.0, 6.1], "RPBE": [2.3, 4.1, 5.3], "range": [1.2, 0.9, 0.8], "range_without_RPBE": [0.3, 0.2, 0.2]}}}, "in_rev-vdW-DF2": {"apart": {"CH2C(C)CC(CH)CH2*": "C to 3 Ru; C to 1 Ru (×2); C to 2 Ru (×2)", "O*": "O to 2 Ru", "CH2C(C)CC(CH)CH*": "C to 3 Ru; C to 2 Ru (×4); C to 1 Ru (×2)", "OH*": "O to 2 Ru"}, "along_the_path": {"before": {"eV_against_the_top_on_the_structures_mesh": -1.86, "parting_C10–H11_Å": 1.09, "forming_H11–O13_Å": 2.96, "bonded": "C to 3 Ru; C to 1 Ru (×2); C to 2 Ru (×2); O to 2 Ru"}, "top": {"eV_against_the_top_on_the_structures_mesh": 0.0, "parting_C10–H11_Å": 1.48, "forming_H11–O13_Å": 1.19, "bonded": "C to 3 Ru; C to 1 Ru (×2); C to 2 Ru (×2); O to 2 Ru"}, "after": {"eV_against_the_top_on_the_structures_mesh": -0.55, "parting_C10–H11_Å": 2.83, "forming_H11–O13_Å": 0.98, "bonded": "C to 3 Ru; C to 1 Ru (×2); C to 2 Ru (×2); O to 2 Ru"}}, "at_the_top": {"bonds_to_the_slab_Å": {"C1–Ru(s)": [1.96, 1.97, 2.17], "C3–Ru(s)": [2.21], "C6–Ru(s)": [1.98, 2.36], "C8–Ru(s)": [2.09, 2.12], "C10–Ru(s)": [2.12], "O13–Ru(s)": [2.0, 2.06]}, "own_bonds_Å": {"C1–C2": 1.44, "C2–C3": 1.43, "C2–C6": 1.46, "C6–C7": 1.45, "C7–C8": 1.48, "C7–C10": 1.44, "H11–O13": 1.19}, "bader_charge_e": -2.0, "bader_charges_e": {"C1": -0.5, "C2": -0.04, "C3": -0.15, "C6": -0.29, "C7": -0.01, "C8": -0.33, "C10": -0.37, "O13": -0.95}, "work_function_eV": {"clean": 4.87, "with_it": 4.86}, "d_band_centre_of_the_bonded_atoms_when_clean_eV": -1.44, "largest_move_of_a_slab_atom_Å": 0.18, "wavenumbers_cm-1": "1426i 141 208 236 264 295 303 321 380 382 402 444 471 508 520 541 587 597 656 681 702 728 838 871 940 988 1040 1067 1156 1203 1236 1263 1315 1330 1410 2892 2962 2999 3090", "structure_Å": "C1 0.00 0.00 -0.07; C2 0.89 0.39 0.99; C3 1.68 -0.52 1.76; H4 2.28 -0.12 2.58; H5 1.24 -1.51 1.92; C6 1.01 1.84 0.83; C7 -0.05 2.82 0.96; C8 0.35 4.21 0.67; H9 -0.14 4.96 1.31; C10 -1.39 2.41 1.27; H11 -2.78 2.76 1.63; H12 -1.45 1.41 1.74; O13 -3.95 2.63 1.53; Ru(s) 0.32 1.66 -1.43; Ru(s) 0.63 -1.16 -1.52; Ru(s) -1.89 0.01 -0.63; Ru(s) 2.91 -0.79 -0.06; Ru(s) 2.73 1.95 -0.15; Ru(s) -0.03 4.35 -1.41; Ru(s) 2.23 4.59 -0.13; Ru(s) -2.05 2.73 -0.71; Ru(s) -4.34 3.91 0.05; Ru(s) -4.07 1.19 0.07"}}, "run_times": ["a search for a fragment's poses with the learned potential PET-MAD (92 atoms): 593 s on 16 vCPUs (AMD EPYC).", "a search for a step's saddles with the learned potential PET-MAD (93 atoms): 1,833 s on 16 vCPUs (AMD EPYC).", "rev-vdW-DF2 search for a saddle and its ends in our DFT code, with the learned potential PET-MAD choosing the steps, 2 runs (93 atoms): 613 to 2,813 s each on 16 vCPUs (AMD EPYC, Intel Xeon).", "rev-vdW-DF2 relaxation of a slab in our DFT code (80 atoms): 45 s on 16 vCPUs (AMD EPYC).", "rev-vdW-DF2 single point on a slab in our DFT code, with a search for lower electronic states, 3 runs (80 to 93 atoms): 29 to 1,215 s each on 16 vCPUs (AMD EPYC, Intel Xeon).", "r²SCAN+rVV10 single point on a slab in our DFT code, with a search for lower electronic states, 2 runs (80 to 93 atoms): 156 to 195 s each on 16 vCPUs (AMD EPYC).", "optB88-vdW single point on a slab in our DFT code, with a search for lower electronic states, 2 runs (80 to 93 atoms): 54 to 139 s each on 16 vCPUs (AMD EPYC, Intel Xeon).", "RPBE single point on a slab in our DFT code, with a search for lower electronic states, 2 runs (80 to 93 atoms): 37 to 53 s each on 16 vCPUs (AMD EPYC).", "searches for saddles and their ends with a learned potential, and not DFT (93 atoms): 53 s on one shared H100.", "rev-vdW-DF2 force constants of an adsorbate by finite differences in our DFT code, 3 runs (93 atoms): 595 to 1,966 s each on 16 vCPUs (AMD EPYC, Intel Xeon)."]}